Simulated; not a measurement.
{"formula": "Mg6NiCrO8", "space_group": "P4/mmm", "property": "relaxed structure and formation energy", "method": {"name": "r²SCAN+U (U = 2.4 eV on Ni and 1 eV on Cr)", "program": "dft", "known_error": "On oxides and halides with a U in our tests, it missed measured formation enthalpies by 0.03 eV per atom and volumes by 1% on average. Its competing phases and elements may have used any of our builds. Put on one zero, their energies agreed within 0.13 meV per atom in nine of ten, but about one magnetic run in fifty ended in another state."}, "notes": ["A learned potential took the relaxation's first steps, and DFT finished it. No distortion of lower symmetry was looked for, except any that an order of spins or orbitals brings, so the crystal may be unstable against one.", "The hull is built from a list of measured and predicted phases of these elements, in the same method. Most of those were relaxed by a learned potential and then loosely by DFT, which in a few left the potential's cell as it was.", "The energies of the metals with a U, and of O₂, F₂ and Cl₂, each have a shift that is fitted to measured formation enthalpies.", "The states at the Fermi level are averaged over about 0.1 eV.", "A label such as Mg1 counts that element's sites, in the structure's order.", "The formation energy is relative to hcp Mg, Ni's fitted energy, Cr's fitted energy and O₂'s fitted energy.", "Our list of phases has no other structure of this formula, so none was compared.", "r²SCAN+U can choose the wrong magnetic order, or give one to a crystal that really has none."], "caution": "Some of these results are doubtful; see the notes after them.", "values": {"formation_energy_eV_per_atom": -2.631, "energy_above_hull_meV_per_atom": 117, "band_gap_eV": 0.0, "states_at_fermi_level_per_eV_per_atom": 0.06, "unenhanced_sommerfeld_coefficient_mJ_per_K2_per_mol_of_atoms": 0.15, "density_g_per_cm3": 4.24, "volume_Å3_per_atom": 9.41, "magnetic_order": "ferromagnetic", "kind_of_order_is_decided_in_this_method": false, "net_moment_μB_per_formula_unit": 5.39, "dimensions_of_bonding": 3, "is_polar": false, "nearest_neighbours_Å": {"Mg–O": 2.05, "Cr–O": 2.06, "Ni–O": 2.12}, "neighbours": {"Mg1, Mg2 and Mg3": "6 O at 2.05 to 2.12 Å [MgO₆ octahedron]", "Ni": "6 O at 2.12 Å [NiO₆ octahedron]", "Cr": "6 O (2 at 2.06 and 4 at 2.12 Å) [CrO₆ octahedron]", "O1": "2 Mg at 2.07 Å, 2 Ni at 2.12 Å and 2 Cr at 2.12 Å", "O2": "6 Mg (2 at 2.11 and 4 at 2.12 Å)", "O3": "5 Mg (1 at 2.05 and 4 at 2.12 Å) and 1 Ni at 2.12 Å", "O4": "1 Cr at 2.06 Å and 5 Mg (1 at 2.11 and 4 at 2.12 Å)"}, "shortest_distances_of_other_pairs_Å": {"Mg–Ni": 2.96, "Mg–Cr": 2.96, "Mg–Mg": 2.99, "Ni–Cr": 3.0}, "lowest_mixture_of_other_formulas": [{"formula": "MgO", "space_group": "Fm-3m", "share_of_atoms": 0.5, "formation_energy_eV_per_atom": -3.047, "structure_is_from": "the Materials Project"}, {"formula": "Mg3NiO4", "space_group": "Pm-3m", "share_of_atoms": 0.25, "formation_energy_eV_per_atom": -2.607, "structure_is_from": "the Materials Project"}, {"formula": "MgCr2O4", "space_group": "Fd-3m", "share_of_atoms": 0.219, "formation_energy_eV_per_atom": -2.621, "structure_is_from": "the Materials Project"}, {"formula": "Ni", "share_of_atoms": 0.031}], "energy_above_that_mixture_meV_per_atom": 117}, "structure": {"cell": {"a": 4.248, "c": 8.349}, "sites": [["Mg", "1a", 0, 0, 0], ["Mg", "1c", 0.5, 0.5, 0], ["Mg", "4i", 0, 0.5, 0.2523], ["Ni", "1b", 0, 0, 0.5], ["Cr", "1d", 0.5, 0.5, 0.5], ["O", "2e", 0, 0.5, 0.5], ["O", "2f", 0, 0.5, 0], ["O", "2g", 0, 0, 0.246], ["O", "2h", 0.5, 0.5, 0.2528]], "relaxed_in": "r²SCAN+U (U = 2.4 eV on Ni and 1 eV on Cr)", "before_relaxation": {"source": "a calculated one from the Alexandria database", "space_group": "P4/mmm", "cell": {"a": 4.309, "c": 8.43}, "sites": [["Mg", "1a", 0, 0, 0], ["Mg", "1c", 0.5, 0.5, 0], ["Mg", "4i", 0, 0.5, 0.2518], ["Ni", "1b", 0, 0, 0.5], ["Cr", "1d", 0.5, 0.5, 0.5], ["O", "2e", 0, 0.5, 0.5], ["O", "2f", 0, 0.5, 0], ["O", "2g", 0, 0, 0.2475], ["O", "2h", 0.5, 0.5, 0.2505]]}}, "notes_on_the_results": {"notes": ["Through its 6 O, Mg1 shares edges with 12 Mg, and corners with 4 Mg (Mg–O–Mg 180°) and 2 Ni. Through its 6 O, Mg2 shares edges with 12 Mg, and corners with 4 Mg (Mg–O–Mg 180°) and 2 Cr. Through its 6 O, Mg3 shares edges with 8 Mg, 2 Ni and 2 Cr, and corners with 6 Mg (Mg–O–Mg 177 to 180°). Through its 6 O, Ni shares edges with 8 Mg and 4 Cr, and corners with 2 Mg and 4 Ni (Ni–O–Ni 180°). Through its 6 O, Cr shares edges with 8 Mg and 4 Ni, and corners with 2 Mg and 4 Cr (Cr–O–Cr 180°).", "The lowest calculated mixture of competing phases rests on the fitted energy of Ni, with which that metal's compounds are usually off by 0.1 eV for each of its atoms, and seldom by over 0.3. Alloys and other metal-rich compounds of Ni are left out in r²SCAN+U, and one of them might lower the mixture.", "The magnetic order is undecided, since the lowest states are too close to rank with confidence.", "Occupations of the d shells' natural orbitals, out of 1 for each spin, with U = 1 eV on Cr and 2.4 eV on Ni: Ni, majority 1.00 × 5 and minority 0.99 × 3, 0.41, 0.12; Cr, majority 1.00 × 3, 0.75, 0.30 and minority 0.17, 0.14, 0.07 × 3.", "The electrons with a U may settle in several states, and this is the lowest that a search found in this cell. The orbitals with a U have less symmetry than the starting structure, and the atoms were free to follow.", "Its Fermi level lies about 1.5 eV above a gap of about 0.4 eV, with 1 electron between them for every 16 atoms.", "The crystal comes out as a metal with its U, which suits insulators: a U favours moments, and an order of charges or orbitals that would open a gap can be missed."]}, "run_times": {"relaxation_and_ground_state": ["The learned potential PET-OMat, first guess at the structure, which DFT may not use (16 atoms): 8 s on 4 vCPUs (Intel Xeon).", "r²SCAN+U single point, 12 runs (16 atoms, spin-polarised): from 8 s (36 k-points, light settings) to 44 s (64 k-points) on 4 vCPUs (AMD EPYC), summing to 4.1 min.", "r²SCAN+U single point, 10 runs (spin-polarised, light settings): from 7 s (16 atoms, 216 k-points) to 38 s (64 atoms, 54 k-points) on 16 vCPUs (AMD EPYC), summing to 3.4 min.", "r²SCAN+U search for the lowest filling of the orbitals, 3 runs (16 atoms, 18 k-points, spin-polarised, light settings): 12 to 60 s each on 4 vCPUs (AMD EPYC), summing to 2.1 min.", "r²SCAN+U relaxation, 5 runs (spin-polarised): from 23 s (16 atoms, 280 k-points, 7 steps) to 1.9 min (32 atoms, 726 k-points, 4 steps) on 16 vCPUs (AMD EPYC), summing to 4.2 min.", "r²SCAN+U single point with band energies (16 atoms, 1,452 k-points, bands at 275 k-points, spin-polarised): 42 s on 16 vCPUs (AMD EPYC).", "Together these used 2.6 vCPU-hours."]}}